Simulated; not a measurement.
{"formula": "Al5Sb3Se3", "space_group": "Pmm2", "property": "band gap", "method": {"name": "HSE06, without phonons or spin–orbit coupling, but for the values that name the coupling", "program": "dft", "known_error": "In our tests on 150 semiconductors to which it gave 1 to 4 eV, HSE06 missed the measured gap by 0.3 eV on average, and was up to about 1 eV too narrow in ionic ones."}, "notes": ["The change that spin–orbit coupling makes to the gap is from HSE06 made self-consistent with it.", "Coordinates of k are in the reciprocal axes of the conventional cell."], "structure": {"cell": {"a": 4.148, "b": 12.417, "c": 5.975}, "sites": [["Al", "1a", 0, 0, 0], ["Al", "2g", 0, 0.3501, 0.0463], ["Al", "2h", 0.5, 0.1816, 0.5038], ["Sb", "1c", 0.5, 0, 0.2687], ["Sb", "2g", 0, 0.1823, 0.7712], ["Se", "1b", 0, 0.5, 0.8143], ["Se", "2h", 0.5, 0.3457, 0.284]], "relaxed_in": "r²SCAN+rVV10", "starting_structure": "a calculated one from the Alexandria database"}, "values": {"band_gap_eV": 1.39, "gap_type": "direct", "valence_top_at": "Γ", "conduction_bottom_at": "Γ", "least_direct_gap_eV": 1.39, "band_gap_with_spin_orbit_eV": 1.34, "least_direct_gap_with_spin_orbit_eV": 1.34}, "ground_state": {"method": "r²SCAN+rVV10", "program": "dft", "energy_above_hull_meV_per_atom": 48, "band_gap_eV": 1.07, "band_gap_with_spin_orbit_eV": 1.02, "magnetic_order": "none"}, "notes_on_the_results": {"notes": ["The valence bands are as high at the zone-boundary point k = (0, 0.5, 0), to within 0.01 eV."]}, "run_times": {"this_property": ["HSE06 single point with band energies, 2 runs (11 atoms, bands at 1 k-point): 16 s (18 k-points) and 39 s (64 k-points) on 16 vCPUs (AMD EPYC).", "HSE06+SOC single point with band energies (11 atoms, 18 k-points, bands at 1 k-point): 1.8 min on 16 vCPUs (AMD EPYC).", "Together these used 44 vCPU-minutes."]}}